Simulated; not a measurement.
{"formula": "Mn4Si7", "space_group": "P-4c2", "property": "surface energy and band edges", "of": {"face": "(1 0 0)", "terminations": ["Si, with 3 Si at 0.58 Å beneath it as cut", "Si, with 2 Si at 0.22 Å beneath it as cut"]}, "method": {"name": "r²SCAN on a slab", "program": "dft"}, "notes": ["Those differ slightly, which adds to the error of any difference between the runs, and can by itself fail a check.", "The cut parts a slightly buckled plane of atoms, and a face that ends in the whole plane can have very different values.", "The slab's two sides differ, so its energy and stress are their means, and any pair of numbers is in the order of the terminations.", "The slab is bare and stoichiometric. A learned potential (PET-OMat) chose its cut and starting positions, from which r²SCAN relaxed it, with its middle held.", "The remaining notes are on the crystal's structure and ground state.", "A real form can lie above another if it is made at high pressure or temperature. DFT can also misrank two forms, as r²SCAN puts rutile above anatase, and hcp Co above bcc.", "In an intermetallic compound, boride, carbide or silicide of a transition metal, the gap in r²SCAN can be too wide as well as too narrow.", "r²SCAN can choose the wrong magnetic order, or give one to a crystal that really has none."], "caution": "Some of these results are doubtful; see the notes after them.", "values": {"mean_surface_energy_J_per_m2": null, "ionisation_energy_eV": null, "electron_affinity_eV": null}, "structure": {"cell": {"a": 5.463, "c": 17.193}, "sites": [["Mn", "2a", 0, 0, 0.25], ["Mn", "2c", 0, 0, 0], ["Mn", "4h", 0.5, 0.5, 0.1303], ["Mn", "4i", 0, 0.5, 0.0651], ["Mn", "4i", 0, 0.5, 0.3086], ["Si", "4e", 0.3339, 0.3339, 0.25], ["Si", "8j", 0.1593, 0.3219, 0.6827], ["Si", "8j", 0.1561, 0.1977, 0.3868], ["Si", "8j", 0.2282, 0.3462, 0.9604]], "relaxed_in": "r²SCAN", "starting_structure": "a measured one from the Crystallography Open Database", "slab": {"atoms": 132, "thickness_A": 16.4, "surface_cell": {"a": 5.46, "b": 17.19, "gamma": 90.0}}}, "ground_state": {"method": "r²SCAN", "program": "dft", "energy_above_hull_meV_per_atom": 18, "magnetic_order": "ferrimagnetic"}, "notes_on_the_results": {"notes": ["The slab, or the cell that it's set against, may not have kept the crystal's state of spins and orbitals, since the slab has under a quarter of that cell's gap. So its figures are unreliable, and none is given as a value.", "The cut breaks 29.8 Mn–Si (2.27 to 2.58 Å), 14.9 Si–Si (2.41 to 2.65 Å) and 8.5 Mn–Mn (2.91 to 2.95 Å) bonds per nm², for the two new faces together.", "The remaining notes are on the crystal's structure and ground state.", "The crystal lies 18 meV per atom above another structure of this formula, one from our own calculations in space group C2/m."], "on_the_method": {"known_error": "None applies, since it gives no value."}}, "run_times": {"this_property": ["The learned potential PET-OMat, first guess at the structure, which DFT may not use (44 atoms): 13 s on 4 vCPUs (AMD EPYC).", "The learned potential PET-OMat, screening and relaxations of candidate slabs, 4 runs: from 84 s (at most 96 atoms, 1 face) to 4.9 min (at most 200 atoms, 8 faces) on 16 vCPUs (AMD EPYC), summing to 12 min.", "r²SCAN single point, 20 runs (spin-polarised): from 39 s (44 atoms, 32 k-points) to 12 min (88 atoms, 100 k-points, cell with vacuum) on 16 vCPUs (AMD EPYC), summing to 92 min.", "r²SCAN single point, 7 runs (spin-polarised, cell with vacuum): from 7.7 min (264 atoms, 4 k-points) to 77 min (264 atoms, 20 k-points) on 32 vCPUs, summing to 2.8 h.", "r²SCAN relaxation in a fixed cell, with its SCF unconverged, 4 runs (176 atoms, 3 k-points, spin-polarised, cell with vacuum): from 1.8 h to 4.1 h on 16 vCPUs (AMD EPYC), summing to 12 h.", "r²SCAN relaxation in a fixed cell, out of memory, 2 runs (176 atoms, 3 k-points, spin-polarised, cell with vacuum): 5 s each on 32 vCPUs (AMD EPYC).", "r²SCAN relaxation in a fixed cell (44 atoms, 9 k-points, spin-polarised, cell with vacuum, 12 steps): 10 min on 16 vCPUs (AMD EPYC).", "r²SCAN relaxation in a fixed cell, 2 runs (spin-polarised, cell with vacuum): 3.4 h (176 atoms, 25 k-points, 6 steps) and 4.8 h (132 atoms, 21 k-points, 7 steps) on 32 vCPUs (AMD EPYC).", "r²SCAN relaxation in a fixed cell, 11 runs (spin-polarised, cell with vacuum): from 2.1 min (88 atoms, 25 k-points, 3 steps) to 9.7 min (132 atoms, 21 k-points, 7 steps) on 16 vCPUs (AMD EPYC), summing to 51 min.", "r²SCAN relaxation in a fixed cell, unfinished (88 atoms, 49 k-points, spin-polarised, cell with vacuum): 7.3 h on 16 vCPUs (AMD EPYC).", "HSE06 single point with band energies (44 atoms, 16 k-points, bands at 1 k-point, spin-polarised): 1.8 min on 32 vCPUs (AMD EPYC).", "HSE06 single point (44 atoms, 16 k-points, spin-polarised): 7.8 min on 16 vCPUs (AMD EPYC).", "r²SCAN single point with band energies (44 atoms, 16 k-points, bands at 1 k-point, spin-polarised): 66 s on 4 vCPUs (AMD EPYC).", "HSE06 single point, with its SCF unconverged, 5 runs (88 atoms, spin-polarised, cell with vacuum): from 12 min (9 k-points) to 67 min (8 k-points) on 32 vCPUs (AMD EPYC), summing to 2.2 h.", "HSE06 single point, unfinished, 3 runs (88 atoms, spin-polarised, cell with vacuum): from 5.0 h (9 k-points) to 5.0 h (8 k-points) on 32 vCPUs (AMD EPYC), summing to 15 h.", "r²SCAN single point, 2 runs (40 k-points, spin-polarised, cell with vacuum): 38 min (88 atoms) and 3.6 h (132 atoms) on 32 vCPUs.", "r²SCAN single point (88 atoms, 8 k-points, spin-polarised, cell with vacuum): 15 min on 16 vCPUs (AMD EPYC).", "Together these used 1397 vCPU-hours.", "These runs were for 7 cuts of its faces together."]}}